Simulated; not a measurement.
{"formula": "LaPd3Ga", "space_group": "Imma", "property": "optical response and colour of a metal", "method": {"name": "r²SCAN", "program": "dft", "known_error": "In our tests on 21 metals, its reflectance near 633 nm missed the measured one by 4 percentage points in the median, but by 19 to 28 in copper, TiN and AuAl₂, and in an earlier test by 38 in VN."}, "notes": ["The spectrum is that of independent particles, without local fields or spin–orbit coupling. The free electrons' damping isn't calculated, but taken as 0.1 eV. The transitions between bands are smeared by 0.1 eV, and their lifetimes, which would smooth peaks and dips, are left out.", "A reflectance is a flat surface's at normal incidence, and the colour is that of its mirror reflection in daylight. They and ε are means over polarisations. The film is free-standing and has that mean ε, and the sunlight is AM1.5G. The sphere is far smaller than the wavelength, and a value for a range is a mean over photon energy.", "r²SCAN misplaces the f levels of La, so the transitions from or to them are unreliable.", "The lowest plasmon is taken as the first energy at which ε₁ rises through zero with an ε₂ under 2, or under 5 if that zero is sharp. The strongest peak of energy loss can lie far higher. Over 8 eV ε₁ often grazes zero, so the plasmon can be many eV wide, and another zero could have counted. Its energy hasn't been tested against measurement."], "values": {"unscreened_plasma_energy_of_free_electrons_eV": 3.65, "least_unscreened_plasma_energy_over_polarisations_eV": 2.95, "polarisation_of_plasmon_and_onset": "along c", "lowest_plasmon_eV": 10.19, "interband_onset_eV": null, "reflectance_percent": {"450 nm": 50, "550 nm": 53, "633 nm": 56, "650 nm": 56}, "permittivity_at_633_nm": {"ε1": -1.4, "ε2": 19}, "interband_ε2": {"0.5 eV": 71, "0.75 eV": 52, "1 eV": 30, "1.25 eV": 25, "1.5 eV": 22, "2 eV": 19, "3 eV": 12, "5 eV": 5.7}, "plasmonic_quality_−ε1/ε2_at_633_nm": 0.07, "colour_CIELAB": {"L*": 78, "a*": 1, "b*": 3, "C*": 3}, "sunlight_absorbed_by_an_opaque_piece_percent": 41, "daylight_through_a_10_nm_film_percent": 26, "width_of_hyperbolic_range_eV": 0.0, "absorption_of_a_small_sphere_in_water_um2_per_um3": {"400 to 700 nm": 18, "700 to 1350 nm": 5.6}, "mean_interband_ε2_from_800_to_2500_nm": 37}, "structure": {"cell": {"a": 5.505, "b": 8.695, "c": 8.378}, "sites": [["La", "4e", 0, 0.25, 0.4645], ["Pd", "4e", 0, 0.25, 0.8479], ["Pd", "8g", 0.25, 0.0062, 0.25], ["Ga", "4a", 0, 0, 0]], "relaxed_in": "r²SCAN", "starting_structure": "a calculated one from the Alexandria database"}, "ground_state": {"method": "r²SCAN", "program": "dft", "energy_above_hull_meV_per_atom": 83, "magnetic_order": "none"}, "notes_on_the_results": {"notes": ["The free electrons' plasma energy is 3.65 eV (2.9 along a, 3.5 along b and 4.4 along c). The plasmon is given for light polarised along c, where the crystal conducts best. That polarisation's ε₁ first rises through zero at 2.25 eV, but with an ε₂ of 12 that is too damped to count as a plasmon. The lowest zero that is sharp, or has little loss, is the plasmon at 10.19 eV.", "For light polarised along c, the ε₂ of the transitions between bands is already over 1 at 0.3 eV, the lowest energy that is looked at, so no onset is given. A clear window, in which it stays under 1 just above the plasmon, is looked for only where the plasmon lies under 5 eV.", "At 633 nm, by axis, ε is 4.6 + 24i along a, −4.4 + 20i along b and −4.3 + 13i along c. Depending on the polarisation, it reflects 54% along a, 58% along b and 54% along c, a contrast of 4 points.", "The absorption of a small sphere of it in water has no strong, clear peak between 0.5 and 5 eV, but rises to 90 μm² per μm³ by 5 eV. The sphere's plasmon needs ε₁ near −3.5 and a small ε₂.", "From 0.68 eV to 2.08 eV, ε₁ is negative for one polarisation and positive for another, and that is the widest of several such stretches. But to count as hyperbolic it has to be larger in size than ε₂ in both, and no such range is 0.05 eV wide. Within that stretch it comes nearest at 1.24 eV, where ε is 7.0 + 25i along a, −2.9 + 28i along b and −16 + 25i along c."]}, "run_times": {"this_property": ["r²SCAN single point with independent-particle optics (10 atoms, 288 k-points, 144-point k-mesh for the optics, 191 bands, k·p interpolation between the k-points): 4.2 min on 4 vCPUs (Intel Xeon)."]}}